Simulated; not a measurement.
{"material": "AlN with Zn on 8.33% of the cation sites and Ti on 8.33% of the cation sites, as a (0001) film at +3% biaxial strain", "series": ["AlN with 4 X on cation sites and 4 Ti on cation sites, in a cell of 48 formula units, as a film at +3% strain: the element X changes", "AlN with 4 Zn on cation sites and 4 Ti on cation sites, in a cell of 48 formula units, as a film: the strain changes", "AlN with 4 Zn on cation sites and 4 X on cation sites, in a cell of 48 formula units, as a film at +3% strain: the element X changes", "AlN with n Zn on cation sites and n Ti on cation sites, in a cell of 48 formula units, as a film at +3% strain: the number n changes"], "method": "Plane-wave PAW DFT in our DFT code, with static nuclei, in a neutral periodic cell of 48 formula units, Al40Zn4Ti4N48. Structures were searched with the learned potential PET-MAD, which also proposed the steps, and relaxed on r²SCAN+rVV10's forces at the k-point (¼, ¼, ¼). Values in r²SCAN, PBEsol and LDA are each relaxed again in that functional, on its own lattice, and HSE06's are single points on the r²SCAN+rVV10 structures. Energies, gaps and charges are taken on four k-points that include Γ, after a search for lower electronic states, which also tries spin in the main method, and in the others if the gap is narrow. A gap is between the last filled and the first empty level there, a defect's included. The smooth cutoff is centred at 570 eV, or 510 eV in HSE06. The film is a bulk cell with no surfaces, whose plane is held at this strain from the same composition's stress-free wurtzite phase (positive is tensile). Its height is free. The cations are in one fixed quasi-random arrangement. Coordinations are Hoppe's effective ones, with their weighted bond lengths. The layered structure is the wurtzite's own cell, relaxed with each column's mean buckling held at zero, so it needn't be a minimum. Two cells' levels are lined up by the mean electrostatic potential at their N atoms. There is no vibrational, surface or interface energy.", "known_errors": ["The checks against measurements give mean differences, for r²SCAN+rVV10 unless another method is named. Our marks were set beforehand. A value's is in brackets, and changes between compositions or stresses have to be within 50% of their size, with 80% going the right way.", "The lattice constant a, against AlScN and GaScN films: 0.8% off on 13 values (mark 1%); the changes are 31% off; 9 of 9 go the right way. This met our marks.", "The ratio c/a, against AlScN, AlBN, GaScN and ZnMgO films: 0.9% off on 20 values (mark 1.5%); the changes are 33% off; 12 of 12 go the right way. This met our marks.", "The HSE06 gap, against AlScN, AlBN, AlYN and ZnMgO films: 12% off on 13 values (mark 10%); the changes are 39% off; 7 of 8 go the right way. This missed our marks.", "The dopant's share past which rock salt is lower than wurtzite, against where it first appears in films: 33% off on 4 values (mark 25%). This missed our marks. It's 49% against 35 to 40% in AlScN, 37% against 58% in ZnMgO, and 19% against 30% in AlCrN.", "Other dopants weren't checked, nor the effects of vacancies or strain.", "VASP's r²SCAN+rVV10 differs by 1% on 7 energies (of 339 meV per formula unit on average).", "In undoped crystals, on 33 energies (of 350 meV per formula unit on average), the differences from the RPA are 3% for r²SCAN+rVV10, 5% for r²SCAN, 9% for PBEsol, 6% for LDA and 4% for HSE06.", "A doped cell's stress-free phases are searched twice, the second time harder. So a lower form may remain.", "Another quasi-random arrangement of the dopants changed 36 energies between phases by 5% on average, and 27 meV per formula unit at most."], "energy_over_the_wurtzite_phase_meV_per_formula_unit": {"layered hexagonal (held flat)": {"r²SCAN+rVV10": 160.6, "r²SCAN": 169.8, "PBEsol": 131.8, "LDA": 129.0, "HSE06": 162.3, "methods_agree_on_the_sign": "yes"}}, "lowest_of_these": {"r²SCAN+rVV10": "wurtzite", "r²SCAN": "wurtzite", "PBEsol": "wurtzite", "LDA": "wurtzite", "HSE06": "wurtzite"}, "changes": {"from": "AlN with Zn on 8.33% of the cation sites and Ti on 8.33% of the cation sites, as a (0001) film at 0% biaxial strain", "the layered hexagonal (held flat) phase's energy over the wurtzite phase's, in meV per formula unit": {"r²SCAN+rVV10": -194.7, "r²SCAN": -191.5, "PBEsol": -186.5, "LDA": -194.7, "HSE06": -191.5, "methods_agree_on_the_sign": "yes"}, "the wurtzite phase's gap, in eV": {"r²SCAN+rVV10": -0.12, "r²SCAN": -0.11, "PBEsol": -0.12, "LDA": -0.12, "HSE06": -0.12, "methods_agree_on_the_sign": "yes"}, "the wurtzite phase's last filled and first empty levels, in eV": {"HSE06": [0.22, 0.1]}}, "phases": {"wurtzite": {"search": "PET-MAD relaxed 17 starts, of which 17 kept this phase, and r²SCAN+rVV10 refined 1.", "r²SCAN+rVV10": {"a_A": 3.232, "c_A": 4.872, "c_over_a": 1.508, "mean_u": 0.3941, "least_and_most_buckling_of_a_column_A": [0.37, 0.57], "volume_per_cation_site_A3": 22.03, "by_element": {"Al": {"coordination": 4.0, "bond_A": 1.915, "bader_charge_e": 2.5}, "Zn": {"coordination": 4.0, "bond_A": 2.061, "bader_charge_e": 1.1}, "Ti": {"coordination": 4.0, "bond_A": 1.947, "bader_charge_e": 2.06}, "N": {"coordination": 3.9, "bond_A": 1.926, "bader_charge_e": -2.34}}, "mean_stress_in_the_plane_GPa": 11.5}, "r²SCAN": {"a_A": 3.235, "c_A": 4.884}, "PBEsol": {"a_A": 3.239, "c_A": 4.866}, "LDA": {"a_A": 3.213, "c_A": 4.823}, "gap_eV": {"r²SCAN+rVV10": 1.9, "r²SCAN": 1.91, "PBEsol": 1.64, "LDA": 1.62, "HSE06": 2.86}}, "layered hexagonal (held flat)": {"r²SCAN+rVV10": {"a_A": 3.232, "c_A": 4.311, "c_over_a": 1.334, "mean_u": 0.5, "least_and_most_buckling_of_a_column_A": [0.0, 0.0], "volume_per_cation_site_A3": 19.49, "by_element": {"Al": {"coordination": 4.1, "bond_A": 1.901, "bader_charge_e": 2.53}, "Zn": {"coordination": 4.1, "bond_A": 2.006, "bader_charge_e": 1.15}, "Ti": {"coordination": 4.4, "bond_A": 1.944, "bader_charge_e": 2.06}, "N": {"coordination": 4.1, "bond_A": 1.911, "bader_charge_e": -2.37}}, "mean_stress_in_the_plane_GPa": -11.8}, "r²SCAN": {"a_A": 3.235, "c_A": 4.321}, "PBEsol": {"a_A": 3.239, "c_A": 4.315}, "LDA": {"a_A": 3.213, "c_A": 4.271}, "gap_eV": {"r²SCAN+rVV10": 1.48, "r²SCAN": 1.48, "PBEsol": 1.19, "LDA": 1.17, "HSE06": 2.39}, "last_filled_and_first_empty_levels'_shifts_from_the_wurtzite_phase_eV": {"HSE06": [0.59, 0.12]}}}, "r²SCAN+rVV10_structure_of_the_wurtzite_phase": {"cell_A": [[9.695, 0.0, 0.0], [0.0, 11.194, 0.0], [0.0, 0.0, 9.745]], "fractional_positions": {"Al": "0.9995 0.9992 0.9995; 0.1669 0.2480 0.9987; 0.0027 0.1639 0.2512; 0.1645 0.4104 0.2509; 0.0001 0.9990 0.5025; 0.1665 0.2461 0.5031; 0.9995 0.1662 0.7507; 0.1640 0.4133 0.7500; 0.0027 0.5008 0.9959; 0.1643 0.7524 0.9962; 0.0007 0.6683 0.2533; 0.1656 0.9222 0.2522; 0.9991 0.5012 0.5042; 0.1618 0.7555 0.5039; 0.9997 0.6679 0.7505; 0.1659 0.9188 0.7523; 0.3334 0.9992 0.9968; 0.5006 0.2496 0.9994; 0.3329 0.1662 0.2509; 0.4990 0.4087 0.2476; 0.4999 0.2454 0.5033; 0.3344 0.1636 0.7518; 0.3327 0.4972 0.0007; 0.4992 0.7523 0.9939; 0.5010 0.9257 0.2538; 0.5017 0.7563 0.5033; 0.5001 0.9185 0.7521; 0.8326 0.2480 0.9959; 0.6644 0.1630 0.2519; 0.6676 0.9991 0.5009; 0.8334 0.2456 0.5024; 0.6655 0.1655 0.7518; 0.8340 0.4165 0.7526; 0.6639 0.4990 0.9931; 0.8366 0.7520 0.9961; 0.8337 0.9225 0.2528; 0.6682 0.4991 0.5043; 0.8366 0.7530 0.5032; 0.6692 0.6683 0.7512; 0.8342 0.9180 0.7520", "Zn": "0.3321 0.0012 0.5036; 0.5024 0.4118 0.7504; 0.3331 0.6711 0.7519; 0.6672 0.0001 0.9993", "Ti": "0.3302 0.6683 0.2341; 0.3325 0.4986 0.4965; 0.8355 0.4141 0.2430; 0.6689 0.6695 0.2441", "N": "0.9993 0.0018 0.1952; 0.1644 0.2492 0.1944; 0.9994 0.1661 0.4459; 0.1593 0.4147 0.4453; 0.9995 0.0025 0.6969; 0.1653 0.2487 0.6978; 0.9995 0.1670 0.9465; 0.1669 0.4162 0.9467; 0.0040 0.5016 0.1953; 0.1610 0.7528 0.1960; 0.9988 0.6645 0.4464; 0.1546 0.9128 0.4420; 0.9995 0.4992 0.6982; 0.1558 0.7557 0.6961; 0.0006 0.6649 0.9473; 0.1648 0.9167 0.9493; 0.3325 0.0009 0.1952; 0.5011 0.2467 0.1964; 0.3320 0.1794 0.4416; 0.5068 0.4154 0.4438; 0.3316 0.9990 0.7108; 0.4995 0.2380 0.6939; 0.3329 0.1681 0.9486; 0.4977 0.4181 0.9617; 0.3307 0.4941 0.2044; 0.5021 0.7552 0.1963; 0.3327 0.6722 0.4380; 0.5098 0.9132 0.4441; 0.3218 0.4956 0.6842; 0.5114 0.7533 0.6946; 0.3318 0.6644 0.9728; 0.4908 0.9111 0.9452; 0.6686 0.0008 0.2083; 0.8345 0.2475 0.1961; 0.6687 0.1673 0.4466; 0.8346 0.4158 0.4409; 0.6692 0.0002 0.6966; 0.8344 0.2520 0.6964; 0.6671 0.1784 0.9438; 0.8348 0.4180 0.9519; 0.6642 0.4984 0.1955; 0.8375 0.7521 0.1964; 0.6689 0.6656 0.4405; 0.8352 0.9159 0.4477; 0.6791 0.5058 0.6951; 0.8341 0.7500 0.6968; 0.6677 0.6666 0.9518; 0.8449 0.9110 0.9438"}}, "run_times": ["one phase's search with PET-MAD, and its r²SCAN+rVV10 relaxations in our DFT code, 2 runs (96 atoms): 166 to 174 s each on 8 vCPUs (AMD EPYC).", "one phase's r²SCAN+rVV10 relaxations in our DFT code as a clamped film, with starts and steps from PET-MAD (96 atoms): 224 s on 8 vCPUs (Intel Xeon).", "one route's r²SCAN+rVV10 relaxations and elastic bands in our DFT code, with starts and steps from PET-MAD (96 atoms): 571 s on 8 vCPUs (AMD EPYC 9755).", "r²SCAN+rVV10 single points in our DFT code, with a search for lower electronic states and Bader charges (96 atoms): 452 s on 8 vCPUs (AMD EPYC 9755).", "the phases, bands and saddle relaxed again in r²SCAN, in our DFT code, with steps from PET-MAD (96 atoms): 379 s on 8 vCPUs (AMD EPYC 9755).", "r²SCAN single points in our DFT code, with a search for lower electronic states (96 atoms): 187 s on 8 vCPUs (AMD EPYC 9755).", "the phases, bands and saddle relaxed again in PBEsol, in our DFT code, with steps from PET-MAD (96 atoms): 304 s on 8 vCPUs (AMD EPYC 9755).", "PBEsol single points in our DFT code, with a search for lower electronic states (96 atoms): 44 s on 8 vCPUs (AMD EPYC 9755).", "the phases, bands and saddle relaxed again in LDA, in our DFT code, with steps from PET-MAD (96 atoms): 284 s on 8 vCPUs (AMD EPYC 9755).", "LDA single points in our DFT code, with a search for lower electronic states (96 atoms): 41 s on 8 vCPUs (AMD EPYC 9755).", "HSE06 single points in our DFT code, with a search for lower electronic states (96 atoms): 26 s on one H100."]}